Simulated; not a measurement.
{"formula": "C15H10ClNOS2", "space_group": "P-1", "property": "relaxed structure and formation energy", "method": {"name": "r²SCAN+rVV10", "program": "dft", "known_error": "On molecular and organic crystals with hydrogen in our tests, none with a Hubbard U, it put 14 formation energies 0.1 eV per atom below their measured enthalpies, and made volumes 5% too small, on average. Its competing phases and elements may have used any of our builds. Put on one zero, their energies agreed within 0.13 meV per atom in nine of ten, but about one magnetic run in fifty ended in another state."}, "notes": ["The hull is built from a list of measured and predicted phases of these elements, in the same method. Most of those were relaxed by a learned potential and then loosely by DFT, which in a few left the potential's cell as it was.", "The formation energy leaves out zero-point energy, which matters with so much hydrogen.", "The cohesive energy is relative to free atoms, and not to free molecules.", "An organic compound can lie far above the hull and still keep, since its bonds change only over high barriers.", "The groups are judged by their atoms' distances, and leave out bonds to metals.", "A label such as C1 counts that element's sites, in the structure's order.", "The formation energy is relative to graphite, H₂ molecules, O₂ molecules, N₂ molecules, orthorhombic S₈ and Cl₂ molecules.", "Our list of phases has no other structure of this formula, so none was compared.", "In a crystal of molecules, the gap in r²SCAN+rVV10 was typically 35 to 45% narrower than by G₀W₀ in our tests."], "values": {"formation_energy_eV_per_atom": -0.048, "energy_above_hull_meV_per_atom": 243, "cohesive_energy_eV_per_atom": 5.18, "band_gap_eV": 2.67, "gap_is_direct": false, "least_direct_gap_eV": 2.72, "density_g_per_cm3": 1.6, "volume_Å3_per_atom": 11.04, "magnetic_order": "none", "covalent_groups_of_non_metals_per_formula_unit": {"C15H10ClNOS2": 1}, "dimensions_of_bonding": 0, "is_polar": false, "nearest_neighbours_Å": {"C–H": 1.08, "C–O": 1.22, "C–N": 1.3, "C–C": 1.38, "C–S": 1.72, "C–Cl": 1.74}, "neighbours": {"C1, C2, C5, C6, C7, C9, C10 and C14": "1 H at 1.08 to 1.09 Å and 2 C at 1.38 to 1.40 Å (C–C–C 118 to 122°)", "C3": "3 C (2 at 1.40 and 1 at 1.49 Å)", "C4": "2 C at 1.39 and 1.40 Å (122° apart) and 1 Cl at 1.74 Å", "C8": "2 H at 1.09 Å (109° apart), 1 C at 1.49 Å and 1 S at 1.82 Å (C–C–S 115°)", "C11": "1 O at 1.22 Å, 1 C at 1.47 Å (O–C–C 122°) and 1 S at 1.76 Å", "C12": "1 N at 1.37 Å and 2 C at 1.40 and 1.42 Å", "C13": "1 N at 1.30 Å, 1 C at 1.47 Å (N–C–C 125°) and 1 S at 1.74 Å", "C15": "2 C at 1.39 and 1.42 Å (121° apart) and 1 S at 1.72 Å", "H1, H2, H3, H4, H5, H6, H7, H8, H9 and H10": "1 C at 1.08 to 1.09 Å", "O": "1 C at 1.22 Å", "N": "2 C at 1.30 and 1.37 Å (110° apart)", "S1 and S2": "2 C at 1.72 to 1.82 Å (89 to 99° apart)", "Cl": "1 C at 1.74 Å"}, "lowest_mixture_of_other_formulas": [{"formula": "C", "share_of_atoms": 0.467}, {"formula": "NH4Cl", "space_group": "P-43m", "share_of_atoms": 0.2, "formation_energy_eV_per_atom": -0.706, "structure_is_from": "the Materials Project"}, {"formula": "CH4", "space_group": "I-43m", "share_of_atoms": 0.167, "formation_energy_eV_per_atom": -0.258, "structure_is_from": "the Materials Project"}, {"formula": "H2O", "space_group": "R-3", "share_of_atoms": 0.1, "formation_energy_eV_per_atom": -1.067, "structure_is_from": "the Materials Project"}, {"formula": "S", "share_of_atoms": 0.067}], "energy_above_that_mixture_meV_per_atom": 243}, "structure": {"cell": {"a": 8.046, "b": 7.914, "c": 10.525, "alpha": 91.27, "beta": 97.2, "gamma": 94.36}, "sites": [["C", "2i", 0.0042, 0.2261, 0.4986], ["C", "2i", 0.0865, 0.6328, 0.7372], ["C", "2i", 0.076, 0.406, 0.3254], ["C", "2i", 0.1184, 0.332, 0.4432], ["C", "2i", 0.1565, 0.8103, 0.5662], ["C", "2i", 0.1533, 0.9511, 0.1538], ["C", "2i", 0.2018, 0.7409, 0.6844], ["C", "2i", 0.195, 0.5274, 0.2681], ["C", "2i", 0.2091, 0.8665, 0.053], ["C", "2i", 0.2618, 0.9964, 0.2662], ["C", "2i", 0.2779, 0.3571, 0.0609], ["C", "2i", 0.3769, 0.8278, 0.0648], ["C", "2i", 0.3935, 0.2732, 0.9867], ["C", "2i", 0.428, 0.9576, 0.2809], ["C", "2i", 0.4858, 0.8737, 0.1793], ["H", "2i", 0.0411, 0.1729, 0.591], ["H", "2i", 0.0235, 0.9815, 0.1468], ["H", "2i", 0.1216, 0.5757, 0.8285], ["H", "2i", 0.1256, 0.8264, 0.9672], ["H", "2i", 0.1298, 0.5869, 0.1859], ["H", "2i", 0.2457, 0.8928, 0.5227], ["H", "2i", 0.2145, 0.0641, 0.3429], ["H", "2i", 0.2521, 0.6255, 0.3381], ["H", "2i", 0.3266, 0.7678, 0.7359], ["H", "2i", 0.4896, 0.0074, 0.6315], ["O", "2i", 0.132, 0.3707, 0.0181], ["N", "2i", 0.4497, 0.7445, 0.9734], ["S", "2i", 0.3172, 0.1915, 0.8335], ["S", "2i", 0.374, 0.4326, 0.2134], ["Cl", "2i", 0.3216, 0.3699, 0.5225]], "relaxed_in": "r²SCAN+rVV10", "before_relaxation": {"source": "a measured one from the Crystallography Open Database", "space_group": "P-1", "cell": {"a": 8.125, "b": 8.224, "c": 10.696, "alpha": 90.93, "beta": 96.49, "gamma": 93.24}, "sites": [["C", "2i", 0.009, 0.2323, 0.493], ["C", "2i", 0.0758, 0.6323, 0.7363], ["C", "2i", 0.082, 0.4053, 0.3249], ["C", "2i", 0.1222, 0.3334, 0.44], ["C", "2i", 0.1457, 0.8018, 0.5698], ["C", "2i", 0.1594, 0.9488, 0.1576], ["C", "2i", 0.1884, 0.735, 0.6852], ["C", "2i", 0.201, 0.5219, 0.268], ["C", "2i", 0.2122, 0.867, 0.0592], ["C", "2i", 0.2663, 0.9912, 0.2649], ["C", "2i", 0.2825, 0.3578, 0.0628], ["C", "2i", 0.3784, 0.827, 0.0678], ["C", "2i", 0.3962, 0.2743, 0.9868], ["C", "2i", 0.4299, 0.9516, 0.2768], ["C", "2i", 0.4855, 0.8691, 0.1765], ["H", "2i", 0.0377, 0.1875, 0.5712], ["H", "2i", 0.0495, 0.9767, 0.1527], ["H", "2i", 0.1062, 0.5869, 0.814], ["H", "2i", 0.1394, 0.8383, 0.9878], ["H", "2i", 0.1406, 0.5757, 0.1987], ["H", "2i", 0.222, 0.8703, 0.5345], ["H", "2i", 0.2268, 0.0477, 0.3303], ["H", "2i", 0.2429, 0.6049, 0.3309], ["H", "2i", 0.293, 0.7593, 0.7284], ["H", "2i", 0.4993, 0.0209, 0.6505], ["O", "2i", 0.139, 0.3735, 0.0216], ["N", "2i", 0.4487, 0.7439, 0.9753], ["S", "2i", 0.3198, 0.1977, 0.839], ["S", "2i", 0.3761, 0.4284, 0.2108], ["Cl", "2i", 0.3189, 0.3696, 0.5202]]}}, "measured": ["Measured at an unlisted temperature: a = 8.125 Å, b = 8.224 Å, c = 10.696 Å, α = 90.93°, β = 96.49° and γ = 93.24° (Dar et al., The Journal of organic chemistry, 2016; COD 4036634). The relaxed volume is 6.5% smaller. In the measured cell, the relaxed fractional coordinates put every atom but H within 0.12 Å of its measured place, and every H within 0.30 Å. A measured place of H is often rough, above all where it was found with X-rays, which hardly see H and put it too near the atom that it is bonded to."], "notes_on_the_results": {"notes": ["DFT reaches this structure both by itself and after a learned potential has taken the relaxation's first steps. No distortion of lower symmetry was looked for, except any that an order of spins or orbitals brings, so the crystal may be unstable against one.", "Its volume ends 7% smaller than in the measured structure from which it began. The calculation leaves out thermal and zero-point expansion.", "The strongest bonds, judged by their lengths, form separate C₁₅H₁₀ONS₂Cl groups, and the shortest contact between those is H–H at 2.26 Å. Between atoms other than H it is O–O at 3.06 Å.", "No moments survive from a start with parallel spins.", "The band gap is indirect, from the zone-boundary point k = (0, 0.5, 0) to the zone-boundary point k = (0, 0, 0.5). The least direct gap lies at the zone-boundary point k = (0, 0.5, −0.5). Here k is in the reciprocal axes of the conventional cell."]}, "run_times": {"relaxation_and_ground_state": ["The learned potential PET-MAD, first guess at the structure, which DFT may not use (60 atoms): 34 s on 4 vCPUs (AMD EPYC).", "r²SCAN+rVV10 single point, 2 runs (60 atoms, 18 k-points, spin-polarised): 19 to 39 s each on 16 vCPUs (Intel Xeon).", "r²SCAN+rVV10 relaxation, 5 runs (60 atoms): from 15 s (12 k-points, 8 steps) to 63 s (18 k-points, 15 steps) on 16 vCPUs, summing to 2.6 min.", "r²SCAN+rVV10 single point with band energies, 2 runs (60 atoms, 18 k-points): 21 s (bands at 43 k-points) and 42 s (bands at 65 k-points) on 16 vCPUs (Intel Xeon).", "Together these used 77 vCPU-minutes."]}}